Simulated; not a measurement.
{"formula": "POF", "space_group": "P2_1", "property": "infrared spectrum", "method": {"name": "r²SCAN+rVV10, from the harmonic vibrations at Γ and the Born charges, with the response to a field in r²SCAN", "program": "dft", "known_error": "In our tests of r²SCAN on 200 measured infrared and Raman lines of 41 crystals, half of the frequencies were within 1.6% and nine in ten within 7%, soft ones worst, but no intensity was compared with a measurement."}, "notes": ["By symmetry, the optical modes are 8A + 7B, seen in both Raman and infrared spectra.", "Only a few kinds of bond are examined in naming a mode's motion, so it may also stretch others.", "The lines are at their harmonic, transverse frequencies. Stability away from Γ wasn't calculated. Intensities are areas, averaged over directions and for a mole of the formula as it's written. A relative one has the largest as 100. Brackets give the direction of the field that is absorbed. Only the main shares of the kinetic energy are given.", "The remaining notes are on the crystal's structure and ground state.", "The gap in r²SCAN+rVV10 is typically 20 to 30% too narrow, by our tests."], "caution": "The crystal's structure or ground state is in some doubt; see the notes after the results.", "structure": {"cell": {"a": 4.545, "b": 4.298, "c": 4.873, "beta": 106.96}, "sites": [["P", "2a", 0.0522, 0, 0.2215], ["O", "2a", 0.1312, 0.7855, 0.9685], ["F", "2a", 0.3848, 0.1521, 0.323]], "relaxed_in": "r²SCAN+rVV10", "starting_structure": "a calculated one from the Alexandria database"}, "values": {"infrared_active_lines": 15, "strongest_line_cm-1": 751, "its_intensity_km_per_mol": 673, "total_intensity_km_per_mol": 1892, "highest_polar_longitudinal_frequency_cm-1": 1000, "lines": [{"frequency_cm-1": 79, "symmetry": "A (∥ b)", "relative_intensity": 0, "raman_active": true, "kinetic_energy": "F 60%, P 25%, O 15%"}, {"frequency_cm-1": 108, "symmetry": "A (∥ b)", "relative_intensity": 0, "raman_active": true, "kinetic_energy": "O 50%, F 47%"}, {"frequency_cm-1": 130, "symmetry": "B (⊥ b)", "relative_intensity": 0, "raman_active": true, "kinetic_energy": "F 63%, P 20%, O 17%"}, {"frequency_cm-1": 247, "symmetry": "A (∥ b)", "relative_intensity": 4, "raman_active": true, "kinetic_energy": "O 38%, P 35%, F 27%"}, {"frequency_cm-1": 263, "symmetry": "B (⊥ b)", "relative_intensity": 0, "raman_active": true, "kinetic_energy": "F 89%"}, {"frequency_cm-1": 318, "symmetry": "A (∥ b)", "relative_intensity": 3, "raman_active": true, "kinetic_energy": "F 57%, P 41%"}, {"frequency_cm-1": 444, "symmetry": "B (⊥ b)", "relative_intensity": 2, "raman_active": true, "kinetic_energy": "O 82%"}, {"frequency_cm-1": 454, "symmetry": "A (∥ b)", "relative_intensity": 9, "raman_active": true, "kinetic_energy": "O 63%, P 20%, F 16%"}, {"frequency_cm-1": 497, "symmetry": "B (⊥ b)", "relative_intensity": 6, "raman_active": true, "kinetic_energy": "P 62%, F 19%, O 19%"}, {"frequency_cm-1": 583, "symmetry": "A (∥ b)", "relative_intensity": 34, "raman_active": true, "kinetic_energy": "P 60%, O 39%", "motion": "stretches P–O"}, {"frequency_cm-1": 650, "symmetry": "B (⊥ b)", "relative_intensity": 32, "raman_active": true, "kinetic_energy": "P 51%, O 44%", "motion": "stretches P–O"}, {"frequency_cm-1": 751, "symmetry": "A (∥ b)", "relative_intensity": 100, "raman_active": true, "kinetic_energy": "O 68%, P 30%", "motion": "stretches P–O"}, {"frequency_cm-1": 777, "symmetry": "B (⊥ b)", "relative_intensity": 45, "raman_active": true, "kinetic_energy": "F 48%, P 43%", "motion": "stretches P–F"}, {"frequency_cm-1": 799, "symmetry": "A (∥ b)", "relative_intensity": 4, "raman_active": true, "kinetic_energy": "F 61%, P 39%", "motion": "stretches P–F"}, {"frequency_cm-1": 926, "symmetry": "B (⊥ b)", "relative_intensity": 41, "raman_active": true, "kinetic_energy": "O 75%, P 19%", "motion": "stretches P–O"}]}, "ground_state": {"method": "r²SCAN+rVV10", "program": "dft", "energy_above_hull_meV_per_atom": 127, "magnetic_order": "none"}, "notes_on_the_results": {"notes": ["The Born charges, as means over directions and each element's atoms, are 2.66 for P, −1.79 for O and −0.88 for F. A line's dipole needn't follow from the mean Born charges, since their principal values run from 1.98 to 3.37 for P, from −3.83 to −0.61 for O and from −1.65 to −0.47 for F.", "The remaining notes are on the crystal's structure and ground state.", "The crystal's relaxation moved far from the starting structure.", "The crystal's relaxation began in space group P1 with 6 atoms in the primitive cell, and ended within 0.03 Å of the higher symmetry of space group P2_1."]}, "run_times": {"this_property": ["r²SCAN+rVV10 finite-difference Γ-point phonons with their ground state (6 atoms, 96 k-points): 24 s on 16 vCPUs (Intel Xeon).", "r²SCAN DFPT permittivity and Born charges with their ground state (6 atoms, 96 k-points, further k-points of its own for the field's response): 25 s on 4 vCPUs (Intel Xeon).", "Together these used 8.1 vCPU-minutes."]}}